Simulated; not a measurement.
{"formula": "Sr2GaSbO6", "space_group": "Fm-3m", "property": "dielectric response", "method": {"name": "r²SCAN perturbation theory, at 0 K", "program": "dft", "known_error": "In our tests against measurements, in r²SCAN, electronic permittivities of main-group and closed-shell compounds were typically 4% too high (65 crystals)."}, "notes": ["The indices and the reflectance, at normal incidence, hold well below the gap and above the vibrations, and the polarisability is by Clausius and Mossotti's relation.", "Tensors have x along a and y in the plane of a and b, and a Born tensor is that of the atom at its site's listed position, with a row for each direction of the field.", "The listed frequencies are harmonic, at Γ and transverse, with each degenerate set given once, and a negative one is imaginary. Stability away from Γ wasn't calculated.", "The values leave out spin–orbit coupling.", "The remaining notes are on the crystal's structure and ground state.", "A real form can lie above another if it is made at high pressure or temperature. DFT can also misrank two forms, as r²SCAN puts rutile above anatase, and hcp Co above bcc.", "The gap in r²SCAN is typically 20 to 30% too narrow, by our tests."], "caution": "Some of these results are doubtful; see the notes after them.", "structure": {"cell": {"a": 7.875}, "sites": [["Sr", "8c", 0.25, 0.25, 0.25], ["Ga", "4a", 0, 0, 0], ["Sb", "4b", 0.5, 0.5, 0.5], ["O", "24e", 0.2501, 0, 0]], "relaxed_in": "r²SCAN", "starting_structure": "a calculated one from the Materials Project"}, "values": {"static_permittivity": null, "electronic_permittivity": 3.93, "ionic_permittivity": null, "refractive_index": 1.98, "principal_refractive_indices": [1.982, 1.982, 1.982], "birefringence": 0.0, "reflectance_below_the_gap": 0.109, "electronic_polarisability_Å3_per_formula_unit": 14.4, "static_permittivity_tensor": null, "electronic_permittivity_tensor": [[3.93, 0, 0], [0, 3.93, 0], [0, 0, 3.93]], "born_charges_e": [{"site": "Sr", "mean": 2.55}, {"site": "Ga", "mean": 3.79}, {"site": "Sb", "mean": 4.65}, {"site": "O", "mean": -2.26, "tensor": [[-3.23, 0, 0], [0, -1.77, 0], [0, 0, -1.77]]}], "infrared_active_frequencies_cm-1": [134, 247, 325, 676], "permittivity_that_each_adds": null, "other_optical_frequencies_cm-1": [-121, 132, 239, 395, 520, 816], "highest_polar_longitudinal_frequency_cm-1": 778}, "ground_state": {"method": "r²SCAN", "program": "dft", "energy_above_hull_meV_per_atom": 6, "magnetic_order": "none"}, "notes_on_the_results": {"notes": ["The static permittivity is too unsure to count as a result. A vibration at Γ is imaginary, at 121i cm⁻¹, so in r²SCAN the crystal would distort, unless zero-point motion or heat holds it. The ions' response holds only at a minimum. Moving the atoms along the vibration at 121i cm⁻¹ would lower the space group to I4/m, R-3 or C2/m, or further, depending on how its components are combined. As calculated, the static permittivity would be 21.6.", "The lowest optical vibration's kinetic energy is 100% O, and the highest one's 100% O.", "The structure's symmetry forbids piezoelectricity.", "The remaining notes are on the crystal's structure and ground state.", "The crystal lies 6 meV per atom above another structure of this formula, one from the Materials Project in space group I4/m."]}, "run_times": {"this_property": ["r²SCAN DFPT Γ-point phonons, permittivity and Born charges with their ground state (10 atoms, 5×5×5 k-mesh, further k-points of its own for the field's response): 19 s on 16 vCPUs (AMD EPYC)."]}}